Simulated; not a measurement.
{"material": "PdIn on AlN(10-10)", "family": "contacts to nitride semiconductors", "design": {"semiconductor": "AlN", "face": "(10-10)", "contact": "PdIn"}, "name": "PdIn on AlN(10-10)", "semiconductor": "AlN", "semiconductor_face": "(10-10)", "contact": "PdIn", "contact_structure": "CsCl type", "contact_space_group": "Pm-3m", "spin": "none, so any magnetic order is left out", "terminating_element": null, "segregated_element": null, "method": "Periodic cells of alternating semiconductor and contact, each with two interfaces and its own orientation of the contact, which takes the strain. The learned potential PET-MAD chose each cell's endings and arrangement. Our DFT code then relaxed all but the semiconductor's middle in r²SCAN (PAW, 480 eV). A barrier joins r²SCAN's Fermi level to the bulk's HSE06 band edges through the electrostatic potential in that middle, with spin–orbit coupling in the valence edge. It and the interface energy are means of the cell's two interfaces. The interface energy is against the bulk semiconductor and the strained contact, whose strain energy is the learned potential's, at the chemical potentials given, which are in the middle of any range that is left free, and against the pure element for any added atoms. That with no reservoir has each cell at the potentials that favour it least, of those that the two crystals allow. A relaxation has settled once its forces are under 0.12 eV/Å and the next step promises under 0.03 eV, or once they are under 0.35 eV/Å and two steps have gained under 0.03 eV.", "check_against_measurements": {"summary": "This method failed its comparison with measurements on such contacts. Against published electron barriers of 13 contacts on GaN and AlN, it was 1.16 eV off (root mean square), though studies of n-type and p-type layers differ by more than that among themselves. Within one study, the difference between two contacts was 1.00 eV off, which is worse than the 0.42 eV of predicting none. AlGaN₂, BN, most compounds and interface energies are unchecked. That comparison came before the search was made to favour stoichiometric faces, and a rerun of most of its cases was still worse than predicting none. The calculated gaps of GaN and AlN are 3.15 and 5.61 eV, against a measured 3.43 (Liu et al., MRS Proceedings) and 6.02 (Physical Review B 82, 075208, 2010). So these values are this method's, and aren't known to be a real contact's.", "properties": {}}, "notes": ["with one cell, the barrier is that of the arrangement found, and another search could give a different one", "every interface is clean and at 0 K; the search lets the outer 3 to 4 Å of each crystal mix, which for a reactive metal can take up most or all of the contact, as that may be only 11 Å thick", "the search is short and can miss the lowest arrangement, and the barriers have no image lowering or band bending", "the k-mesh is shifted to leave out the zone's centre, so states at a band's very edge aren't sampled; a negative barrier means that the Fermi level lies in the band, and its size is rough", "VASP supplied the band edges' small steps from the k-mesh to the true extrema, and the spin–orbit shift", "in choosing the cells, any more or less N than a stoichiometric face has was priced at whichever end of the semiconductor's range of chemical potentials favours it least"], "electron_barrier_eV": 3.02, "hole_barrier_eV": 2.59, "hse06_band_gap_eV": 5.61, "interface_energy_J_per_m2": 2.07, "interface_energy_with_no_reservoir_J_per_m2": 2.29, "values_are": "means over the cells", "cells_without_a_result": 0, "barrier_standard_error_eV": 0.27, "barrier_standard_error_is": "from the 0.27 eV by which such a contact's cells usually scatter", "chemical_potentials_against_the_elements_eV": {"Al": -1.63, "N": -1.63, "Pd": -0.57, "In": -0.57}, "cells": [{"contact_face": "(100)", "contact_strains_percent": [1.5, -4.9], "area_angstrom2": 61.8, "formula": "Al72In28N72Pd25", "electron_barrier_eV": 3.02, "hole_barrier_eV": 2.59, "interface_energy_J_per_m2": 2.07, "rough_electron_barriers_at_the_semiconductors_upper_and_lower_faces_from_the_field_in_its_middle_eV": [2.94, 3.09], "k_mesh": [4, 4, 1], "largest_force_eV_per_angstrom": 0.082, "relaxation_settled": true, "thickest_mixed_layer_angstrom": 0.0, "contact_atoms": 53, "contact_atoms_over_3.6_angstrom_from_the_semiconductors": 38, "structure_from_the_learned_potential": {"lattice_angstrom": [[6.212, 0.0, 0.0], [0.0, 9.947, 0.0], [1.693, -2.628, 40.38]], "species": ["Pd", "Pd", "Pd", "Pd", "In", "Pd", "Pd", "Pd", "In", "In", "In", "In", "Al", "Al", "Al", "N", "N", "N", "Al", "N", "N", "N", "N", "N", "Al", "Al", "Al", "Al", "Al", "Al", "Al", "Al", "N", "N", "N", "N", "N", "N", "N", "N", "Al", "Al", "Al", "Al", "Al", "N", "Al", "N", "Al", "N", "Al", "N", "Al", "N", "Al", "N", "Al", "N", "Al", "N", "Al", "N", "Al", "N", "Al", "N", "Al", "N", "Al", "N", "Al", "N", "Al", "N", "Al", "N", "Al", "N", "Al", "N", "Al", "N", "Al", "N", "Al", "N", "Al", "N", "Al", "N", "Al", "N", "Al", "N", "Al", "N", "Al", "N", "Al", "N", "Al", "N", "Al", "N", "Al", "N", "Al", "N", "Al", "N", "Al", "N", "Al", "N", "Al", "N", "Al", "N", "Al", "N", "Al", "N", "Al", "N", "Al", "Al", "Al", "Al", "N", "N", "N", "N", "Al", "N", "N", "Al", "Al", "N", "N", "Al", "N", "Al", "Al", "N", "Al", "Al", "N", "N", "Al", "N", "Al", "N", "N", "N", "Al", "Al", "In", "In", "In", "In", "Pd", "Pd", "In", "Pd", "Pd", "Pd", "Pd", "In", "In", "In", "In", "In", "In", "Pd", "Pd", "Pd", "Pd", "Pd", "Pd", "In", "In", "In", "In", "In", "In", "Pd", "Pd", "Pd", "Pd", "Pd", "Pd", "In", "In", "In", "In", "In", "In"], "cartesian_positions_angstrom": [[4.646, 2.178, -15.418], [1.606, 2.149, -15.4], [4.63, 8.312, -15.335], [1.624, 8.347, -15.326], [3.192, 0.276, -13.862], [0.002, 0.237, -13.842], [4.804, 5.215, -13.706], [1.427, 5.213, -13.694], [3.115, 3.147, -13.374], [0.013, 2.832, -13.296], [3.111, 7.246, -13.274], [0.011, 7.51, -13.277], [6.207, 9.944, -11.245], [-0.002, 4.978, -11.248], [3.103, 4.977, -11.182], [3.104, 8.04, -11.175], [3.104, 3.108, -11.158], [-0.002, 8.074, -11.154], [3.104, 9.905, -11.135], [-0.002, 3.108, -11.13], [1.542, 0.601, -10.339], [4.663, 5.584, -10.333], [4.664, 0.602, -10.334], [1.543, 5.584, -10.332], [4.655, 2.496, -10.31], [1.554, 2.496, -10.311], [4.662, 7.47, -10.3], [1.548, 7.47, -10.299], [4.661, 4.976, -8.512], [1.548, 4.976, -8.512], [1.545, 9.956, -8.508], [4.664, 9.956, -8.506], [4.656, 3.08, -8.518], [1.555, 3.08, -8.518], [4.657, 8.061, -8.516], [1.553, 8.062, -8.516], [3.104, 0.598, -7.633], [3.105, 5.572, -7.632], [6.211, 5.573, -7.628], [-0.001, 0.602, -7.625], [-0.001, 2.5, -7.617], [3.105, 7.471, -7.615], [6.211, 7.472, -7.614], [3.105, 2.498, -7.615], [3.106, 0.013, -5.824], [3.106, 8.062, -5.83], [3.106, 4.987, -5.824], [3.106, 3.088, -5.83], [6.212, 0.013, -5.821], [6.212, 8.062, -5.83], [6.212, 4.986, -5.822], [6.212, 3.088, -5.831], [1.553, 7.475, -4.931], [1.553, 5.576, -4.931], [1.553, 2.501, -4.931], [1.553, 0.602, -4.931], [4.659, 7.475, -4.931], [4.659, 5.576, -4.931], [4.659, 2.501, -4.931], [4.659, 0.602, -4.931], [4.659, 0.014, -3.138], [4.659, 8.062, -3.138], [4.659, 4.988, -3.138], [4.659, 3.089, -3.138], [1.553, 0.014, -3.138], [1.553, 8.062, -3.138], [1.553, 4.988, -3.138], [1.553, 3.089, -3.138], [3.106, 7.475, -2.242], [3.106, 5.576, -2.242], [3.106, 2.501, -2.242], [3.106, 0.602, -2.242], [6.212, 7.475, -2.242], [6.212, 5.576, -2.242], [6.212, 2.501, -2.242], [6.212, 0.602, -2.242], [6.212, 0.014, -0.448], [6.212, 8.062, -0.448], [6.212, 4.988, -0.448], [6.212, 3.089, -0.448], [3.106, 0.014, -0.448], [3.106, 8.062, -0.448], [3.106, 4.988, -0.448], [3.106, 3.089, -0.448], [4.659, 7.475, 0.448], [4.659, 5.576, 0.448], [4.659, 2.501, 0.448], [4.659, 0.602, 0.448], [1.553, 7.475, 0.448], [1.553, 5.576, 0.448], [1.553, 2.501, 0.448], [1.553, 0.602, 0.448], [1.553, 0.014, 2.242], [1.553, 8.062, 2.242], [1.553, 4.988, 2.242], [1.553, 3.089, 2.242], [4.659, 0.014, 2.242], [4.659, 8.062, 2.242], [4.659, 4.988, 2.242], [4.659, 3.089, 2.242], [6.212, 7.475, 3.138], [6.212, 5.576, 3.138], [6.212, 2.501, 3.138], [6.212, 0.602, 3.138], [3.106, 7.475, 3.138], [3.106, 5.576, 3.138], [3.106, 2.501, 3.138], [3.106, 0.602, 3.138], [3.106, 0.014, 4.931], [3.106, 8.062, 4.931], [3.106, 4.988, 4.931], [3.106, 3.089, 4.931], [6.212, 0.014, 4.931], [6.212, 8.062, 4.931], [6.212, 4.988, 4.931], [6.212, 3.089, 4.931], [1.553, 7.475, 5.82], [1.552, 5.576, 5.831], [1.55, 2.5, 5.818], [1.553, 0.602, 5.834], [4.659, 7.474, 5.822], [4.659, 5.576, 5.83], [4.662, 2.5, 5.821], [4.659, 0.602, 5.834], [4.66, 4.988, 7.614], [1.555, 4.99, 7.614], [4.662, 9.96, 7.621], [1.552, 9.96, 7.622], [1.546, 3.09, 7.622], [1.552, 8.063, 7.626], [4.661, 8.062, 7.631], [4.666, 3.087, 7.631], [3.1, 2.483, 8.476], [3.11, 5.586, 8.512], [-0.0, 5.568, 8.523], [0.005, 7.468, 8.503], [3.102, 7.478, 8.505], [6.212, 0.6, 8.53], [3.108, 0.588, 8.532], [0.007, 2.493, 8.519], [3.087, 3.115, 10.262], [3.108, 4.998, 10.292], [0.004, 4.98, 10.31], [6.211, 8.064, 10.321], [6.213, 9.962, 10.324], [3.112, 9.95, 10.338], [3.1, 8.057, 10.346], [0.011, 3.089, 10.384], [4.601, 2.486, 11.11], [1.555, 5.588, 11.15], [4.659, 7.406, 11.137], [1.556, 0.622, 11.162], [4.666, 0.637, 11.174], [4.664, 5.538, 11.198], [1.604, 2.475, 11.206], [1.537, 7.463, 11.23], [1.625, 5.005, 13.256], [4.728, 4.621, 13.298], [1.505, 0.328, 13.375], [4.77, 0.787, 13.414], [2.871, 2.707, 13.596], [1.668, 7.679, 13.774], [5.144, 7.792, 13.806], [0.211, 2.669, 14.655], [3.314, 5.927, 15.256], [0.074, 5.76, 15.286], [3.349, 9.405, 15.238], [4.782, 4.124, 16.763], [4.896, 1.109, 16.666], [4.841, 7.666, 16.806], [1.744, 4.155, 16.7], [1.694, 1.131, 16.597], [1.65, 7.685, 16.634], [3.26, 2.574, 18.508], [3.237, 9.368, 18.273], [3.241, 5.991, 18.34], [0.172, 2.6, 18.575], [0.19, 9.377, 18.35], [0.182, 5.915, 18.334], [4.813, 4.382, 20.075], [4.807, 0.888, 20.13], [4.811, 7.636, 20.062], [1.719, 4.372, 20.076], [1.727, 0.9, 20.146], [1.714, 7.634, 20.045], [3.263, 2.675, 21.672], [3.238, 9.184, 21.887], [3.244, 6.019, 21.817], [0.166, 2.668, 21.684], [0.186, 9.197, 21.846], [0.182, 6.007, 21.813], [4.814, 4.189, 23.404], [4.814, 1.102, 23.386], [4.824, 7.58, 23.495], [1.718, 4.193, 23.459], [1.719, 1.137, 23.475], [1.706, 7.575, 23.64]]}, "structure_relaxed_in_r2scan": {"lattice_angstrom": [[6.212, 0.0, 0.0], [0.0, 9.947, 0.0], [1.682, -2.599, 40.447]], "species": ["Pd", "Pd", "Pd", "Pd", "In", "Pd", "Pd", "Pd", "In", "In", "In", "In", "Al", "Al", "Al", "N", "N", "N", "Al", "N", "N", "N", "N", "N", "Al", "Al", "Al", "Al", "Al", "Al", "Al", "Al", "N", "N", "N", "N", "N", "N", "N", "N", "Al", "Al", "Al", "Al", "Al", "N", "Al", "N", "Al", "N", "Al", "N", "Al", "N", "Al", "N", "Al", "N", "Al", "N", "Al", "N", "Al", "N", "Al", "N", "Al", "N", "Al", "N", "Al", "N", "Al", "N", "Al", "N", "Al", "N", "Al", "N", "Al", "N", "Al", "N", "Al", "N", "Al", "N", "Al", "N", "Al", "N", "Al", "N", "Al", "N", "Al", "N", "Al", "N", "Al", "N", "Al", "N", "Al", "N", "Al", "N", "Al", "N", "Al", "N", "Al", "N", "Al", "N", "Al", "N", "Al", "N", "Al", "N", "Al", "N", "Al", "Al", "Al", "Al", "N", "N", "N", "N", "Al", "N", "N", "Al", "Al", "N", "N", "Al", "N", "Al", "Al", "N", "Al", "Al", "N", "N", "Al", "N", "Al", "N", "N", "N", "Al", "Al", "In", "In", "In", "In", "Pd", "Pd", "In", "Pd", "Pd", "Pd", "Pd", "In", "In", "In", "In", "In", "In", "Pd", "Pd", "Pd", "Pd", "Pd", "Pd", "In", "In", "In", "In", "In", "In", "Pd", "Pd", "Pd", "Pd", "Pd", "Pd", "In", "In", "In", "In", "In", "In"], "cartesian_positions_angstrom": [[4.636, 2.205, -15.471], [1.604, 2.141, -15.44], [4.626, 8.321, -15.376], [1.617, 8.35, -15.364], [3.209, 0.315, -13.861], [-0.02, 0.276, -13.834], [4.786, 5.262, -13.63], [1.431, 5.272, -13.615], [3.101, 3.192, -13.415], [0.01, 2.902, -13.338], [3.111, 7.319, -13.28], [0.007, 7.553, -13.281], [6.208, 9.954, -11.251], [-0.001, 4.983, -11.246], [3.105, 4.987, -11.172], [3.106, 8.052, -11.158], [3.107, 3.123, -11.171], [0.001, 8.087, -11.134], [3.11, 9.923, -11.184], [-0.001, 3.114, -11.138], [1.549, 0.607, -10.338], [4.666, 5.592, -10.313], [4.664, 0.607, -10.326], [1.544, 5.592, -10.312], [4.655, 2.499, -10.33], [1.557, 2.5, -10.334], [4.662, 7.478, -10.303], [1.55, 7.478, -10.303], [4.663, 4.979, -8.519], [1.549, 4.978, -8.519], [1.548, 9.961, -8.528], [4.664, 9.96, -8.523], [4.657, 3.085, -8.518], [1.555, 3.083, -8.52], [4.658, 8.065, -8.505], [1.554, 8.066, -8.506], [3.105, 0.601, -7.631], [3.106, 5.574, -7.626], [6.212, 5.574, -7.621], [0.001, 0.603, -7.625], [0.0, 2.501, -7.629], [3.106, 7.475, -7.62], [6.212, 7.475, -7.619], [3.106, 2.5, -7.626], [3.106, 0.014, -5.834], [3.106, 8.062, -5.824], [3.106, 4.986, -5.832], [3.106, 3.088, -5.828], [6.212, 0.014, -5.831], [6.212, 8.063, -5.824], [6.212, 4.986, -5.829], [6.212, 3.088, -5.829], [1.553, 7.475, -4.931], [1.553, 5.576, -4.931], [1.553, 2.501, -4.931], [1.553, 0.602, -4.931], [4.659, 7.475, -4.931], [4.659, 5.576, -4.931], [4.659, 2.501, -4.931], [4.659, 0.602, -4.931], [4.659, 0.014, -3.138], [4.659, 8.062, -3.138], [4.659, 4.988, -3.138], [4.659, 3.089, -3.138], [1.553, 0.014, -3.138], [1.553, 8.062, -3.138], [1.553, 4.988, -3.138], [1.553, 3.089, -3.138], [3.106, 7.475, -2.242], [3.106, 5.576, -2.242], [3.106, 2.501, -2.242], [3.106, 0.602, -2.242], [6.212, 7.475, -2.242], [6.212, 5.576, -2.242], [6.212, 2.501, -2.242], [6.212, 0.602, -2.242], [6.212, 0.014, -0.448], [6.212, 8.062, -0.448], [6.212, 4.988, -0.448], [6.212, 3.089, -0.448], [3.106, 0.014, -0.448], [3.106, 8.062, -0.448], [3.106, 4.988, -0.448], [3.106, 3.089, -0.448], [4.659, 7.475, 0.448], [4.659, 5.576, 0.448], [4.659, 2.501, 0.448], [4.659, 0.602, 0.448], [1.553, 7.475, 0.448], [1.553, 5.576, 0.448], [1.553, 2.501, 0.448], [1.553, 0.602, 0.448], [1.553, 0.014, 2.242], [1.553, 8.062, 2.242], [1.553, 4.988, 2.242], [1.553, 3.089, 2.242], [4.659, 0.014, 2.242], [4.659, 8.062, 2.242], [4.659, 4.988, 2.242], [4.659, 3.089, 2.242], [6.212, 7.475, 3.138], [6.212, 5.576, 3.138], [6.212, 2.501, 3.138], [6.212, 0.602, 3.138], [3.106, 7.475, 3.138], [3.106, 5.576, 3.138], [3.106, 2.501, 3.138], [3.106, 0.602, 3.138], [3.106, 0.014, 4.931], [3.106, 8.062, 4.931], [3.106, 4.988, 4.931], [3.106, 3.089, 4.931], [6.212, 0.014, 4.931], [6.212, 8.062, 4.931], [6.212, 4.988, 4.931], [6.212, 3.089, 4.931], [1.554, 7.474, 5.83], [1.553, 5.576, 5.825], [1.55, 2.497, 5.826], [1.554, 0.6, 5.832], [4.659, 7.474, 5.832], [4.66, 5.575, 5.825], [4.663, 2.498, 5.83], [4.659, 0.6, 5.83], [4.663, 4.988, 7.62], [1.558, 4.988, 7.62], [4.665, 9.958, 7.631], [1.555, 9.959, 7.634], [1.548, 3.087, 7.618], [1.556, 8.062, 7.623], [4.664, 8.06, 7.628], [4.669, 3.085, 7.626], [3.103, 2.48, 8.485], [3.112, 5.587, 8.502], [0.004, 5.57, 8.511], [0.009, 7.47, 8.52], [3.106, 7.479, 8.526], [6.215, 0.601, 8.526], [3.113, 0.586, 8.528], [0.008, 2.492, 8.537], [3.093, 3.116, 10.245], [3.114, 4.997, 10.296], [0.01, 4.984, 10.312], [6.22, 8.067, 10.314], [6.215, 9.966, 10.344], [3.119, 9.953, 10.36], [3.109, 8.056, 10.345], [0.014, 3.094, 10.372], [4.602, 2.495, 11.127], [1.561, 5.587, 11.139], [4.674, 7.414, 11.178], [1.562, 0.631, 11.154], [4.67, 0.652, 11.18], [4.671, 5.54, 11.175], [1.612, 2.477, 11.204], [1.543, 7.461, 11.241], [1.608, 5.008, 13.272], [4.71, 4.651, 13.294], [1.464, 0.37, 13.404], [4.812, 0.807, 13.462], [2.892, 2.705, 13.552], [1.583, 7.703, 13.762], [5.023, 7.823, 13.798], [0.245, 2.765, 14.636], [3.275, 5.958, 15.254], [0.038, 5.783, 15.296], [3.282, 9.447, 15.237], [4.756, 4.135, 16.778], [4.862, 1.094, 16.707], [4.831, 7.745, 16.762], [1.717, 4.171, 16.715], [1.64, 1.111, 16.616], [1.617, 7.739, 16.642], [3.222, 2.59, 18.486], [3.224, 9.373, 18.351], [3.222, 6.032, 18.276], [0.161, 2.588, 18.571], [0.155, 9.36, 18.422], [0.141, 5.966, 18.318], [4.789, 4.394, 20.058], [4.776, 0.936, 20.162], [4.779, 7.613, 20.032], [1.694, 4.408, 20.074], [1.711, 0.927, 20.185], [1.705, 7.612, 20.03], [3.235, 2.753, 21.698], [3.227, 9.098, 21.851], [3.231, 6.03, 21.863], [0.15, 2.711, 21.689], [0.142, 9.136, 21.796], [0.146, 6.064, 21.789], [4.813, 4.224, 23.391], [4.788, 1.081, 23.302], [4.811, 7.597, 23.544], [1.686, 4.232, 23.461], [1.706, 1.098, 23.396], [1.679, 7.594, 23.646]]}}], "notes_on_the_results": {"notes": ["the search could add or remove atoms at the chemical potentials given, as if from a reservoir, and the interface energy includes what that gained; had the two crystals been their only source, with pure elements left over, the same cells would give 2.29 J/m², or less if those elements reacted in turn"]}, "run_times": ["structure search with the learned potential PET-MAD (197 atoms): 821 s on 16 vCPUs (AMD EPYC).", "r²SCAN relaxation in our DFT code (197 atoms): 247 s on 16 vCPUs (AMD EPYC).", "r²SCAN single point in our DFT code (197 atoms): 1,267 s on 16 vCPUs (AMD EPYC)."]}